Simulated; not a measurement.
{"formula": "YNbIr2Sb2", "space_group": "Pmn2_1", "property": "relaxed structure and formation energy", "method": {"name": "r²SCAN", "program": "our DFT code", "known_error": "On compounds other than oxides and halides in our tests, it missed measured formation enthalpies by 0.06 eV per atom and volumes by 1.6% on average. Its competing phases and elements may have used one too. Put on one zero, their energies agreed within 0.13 meV per atom in nine of ten, but about one magnetic run in fifty ended in another state."}, "notes": ["A learned potential took the relaxation's first steps, and DFT finished it. No distortion of lower symmetry was looked for, except any that an order of spins or orbitals brings, so the crystal may be unstable against one.", "The values with spin–orbit coupling rest on a further run, with no atom moved. All the others leave it out. In our tests on six compounds, our DFT code and VASP differed by 0.01 eV per atom on average in the coupling's effect on the formation energy.", "The hull is built from a list of measured and predicted phases of these elements, in the same method. Most of those were relaxed by a learned potential and then loosely by DFT, which in a few left the potential's cell as it was.", "In our tests the cohesive energies of 22 transition metals missed by 0.4 eV per atom on average, and a compound carries its elements' errors in proportion.", "A label such as Ir1 counts that element's sites, in the structure's order.", "Our list of phases has no other structure of this formula, so none was compared."], "caution": "Some of these results are doubtful; see the notes after them.", "values": {"formation_energy_eV_per_atom": -0.893, "energy_above_hull_meV_per_atom": 0, "cohesive_energy_eV_per_atom": 5.88, "band_gap_eV": 0.79, "gap_is_direct": false, "least_direct_gap_eV": 1.24, "density_g_per_cm3": 10.42, "volume_Å3_per_atom": 21.51, "magnetic_order": "none", "formation_energy_with_spin_orbit_eV_per_atom": -0.879, "band_gap_with_spin_orbit_eV": 0.69, "least_direct_gap_with_spin_orbit_eV": 1.16, "dimensions_of_bonding": 3, "is_polar": true, "nearest_neighbours_Å": {"Nb–Ir": 2.5, "Ir–Sb": 2.65, "Y–Ir": 2.83}, "neighbours": {"Y": "4 Ir (2 at 2.83, 1 at 2.89 and 1 at 2.97 Å) and 6 Sb at 3.15 to 3.21 Å", "Nb": "4 Ir (1 at 2.50, 1 at 2.65 and 2 at 2.72 Å) and 6 Sb at 3.13 to 3.23 Å", "Ir1": "4 Sb (1 at 2.65, 1 at 2.75 and 2 at 2.77 Å), 3 Nb (1 at 2.65 and 2 at 2.72 Å) and 1 Y at 2.97 Å", "Ir2": "1 Nb at 2.50 Å, 4 Sb (2 at 2.71, 1 at 2.73 and 1 at 3.02 Å) and 3 Y (2 at 2.83 and 1 at 2.89 Å)", "Sb1": "4 Ir (2 at 2.71, 1 at 2.75 and 1 at 3.02 Å), 4 Y (1 at 3.15, 2 at 3.20 and 1 at 3.21 Å) and 2 Nb at 3.20 Å", "Sb2": "4 Ir (1 at 2.65, 1 at 2.73 and 2 at 2.77 Å), 4 Nb (1 at 3.13, 2 at 3.16 and 1 at 3.23 Å) and 2 Y at 3.18 Å"}, "lowest_mixture_of_other_formulas": [{"formula": "Nb4Ir5Sb5", "space_group": "I-4", "share_of_atoms": 0.368, "formation_energy_eV_per_atom": -0.618, "structure_is_from": "OQMD"}, {"formula": "YSb", "space_group": "Fm-3m", "share_of_atoms": 0.333, "formation_energy_eV_per_atom": -1.399, "structure_is_from": "the Materials Project"}, {"formula": "NbIr3", "space_group": "P6_3/mmc", "share_of_atoms": 0.246, "formation_energy_eV_per_atom": -0.687, "structure_is_by_analogy": true}, {"formula": "IrSb2", "space_group": "P2_1/c", "share_of_atoms": 0.053, "formation_energy_eV_per_atom": -0.434, "structure_is_from": "the Materials Project"}], "energy_above_that_mixture_meV_per_atom": -8}, "structure": {"cell": {"a": 4.496, "b": 9.027, "c": 6.358}, "sites": [["Y", "2a", 0, 0.1243, 0], ["Nb", "2a", 0, 0.6198, 0.0139], ["Ir", "2a", 0, 0.3901, 0.2745], ["Ir", "2a", 0, 0.8498, 0.2322], ["Sb", "2a", 0, 0.1281, 0.4955], ["Sb", "2a", 0, 0.6262, 0.5212]], "relaxed_in": "r²SCAN", "before_relaxation": {"source": "a calculated one from the Open Quantum Materials Database", "space_group": "Pmn2_1", "cell": {"a": 4.513, "b": 9.038, "c": 6.379}, "sites": [["Y", "2a", 0, 0.1251, 0], ["Nb", "2a", 0, 0.6205, 0.0122], ["Ir", "2a", 0, 0.3896, 0.2735], ["Ir", "2a", 0, 0.8525, 0.2334], ["Sb", "2a", 0, 0.1266, 0.4949], ["Sb", "2a", 0, 0.6263, 0.5206]]}}, "notes_on_the_results": {"notes": ["The formation energy is relative to hcp Y (ferromagnetic in r²SCAN, unlike the real metal; the moments lower that metal by about 40 meV per Y atom), bcc Nb, fcc Ir and rhombohedral Sb.", "The NbIr₃ in the mixture lies 9 meV per atom below a measured form, which is in space group Pm-3m (COD 1538111).", "No moments survive from a start with parallel spins.", "The band gap is indirect, from Γ to a point near k = (0.43, 0, 0). The least direct gap lies at Γ. Here k is in the reciprocal axes of the conventional cell.", "Without spin–orbit coupling, a narrow gap in r²SCAN of a compound of Sb, Te, Hg or Tl can be too wide as well as too narrow."]}, "run_times": {"relaxation_and_ground_state": ["The learned potential PET-MAD, first guess at the structure, which DFT may not use (12 atoms): 11 s on 4 vCPUs (AMD EPYC).", "Our DFT code, r²SCAN single point, 4 runs (12 atoms): from 15 s (48 k-points) to 40 s (192 k-points) on 4 vCPUs (AMD EPYC), summing to 2.0 min.", "Our DFT code, r²SCAN relaxation (12 atoms, 80 k-points, 6 steps): 17 s on 16 vCPUs (AMD EPYC).", "Our DFT code, r²SCAN single point with band energies (12 atoms, 96 k-points, bands at 115 k-points): 22 s on 16 vCPUs (AMD EPYC).", "Our DFT code, r²SCAN single point with band energies (12 atoms, 96 k-points, bands at 15 k-points): 24 s on 4 vCPUs (AMD EPYC).", "Our DFT code, r²SCAN+SOC single point with band energies (12 atoms, 48 k-points, bands at 14 k-points): 27 s on 16 vCPUs (AMD EPYC).", "Together these used 28 vCPU-minutes."]}}